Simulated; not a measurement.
{"formula": "NaTlHfF6", "space_group": "P-31c", "property": "electric field gradients and quadrupole couplings", "method": {"name": "r²SCAN", "program": "dft", "known_error": "In our tests on 74 crystals, 83 quadrupole couplings of various elements lay typically 10% from the measured ones, and within 25% four times in five, though small ones can be far off."}, "notes": ["The gradients are for atoms at rest. Vzz is the tensor's principal value of largest size. A coupling is the size of eQVzz/h, for the isotope's tabulated quadrupole moment Q (Stone, IAEA, INDC(NDS)-0833, 2021).", "Spin–orbit coupling is left out, which can move the gradients at and beside Tl and Hf. In our tests it moved some heavy elements' by next to nothing, and Bi's in Bi₂Se₃ by over half.", "We haven't compared a gradient at Tl with measurement, so the known error doesn't cover it.", "The remaining notes are on the crystal's structure and ground state.", "The gap of a halide in r²SCAN is typically 25 to 35% too narrow, by our tests.", "With spin–orbit coupling a gap in r²SCAN is usually too narrow, so it needn't be nearer the real one than the gap without."], "structure": {"cell": {"a": 5.847, "c": 11.385}, "sites": [["Na", "2c", "1/3", "2/3", 0.25], ["Tl", "2b", 0, 0, 0], ["Hf", "2d", "2/3", "1/3", 0.25], ["F", "12i", 0.0366, 0.3973, 0.6512]], "relaxed_in": "r²SCAN", "starting_structure": "a calculated one from the Alexandria database"}, "values": {"sites": {"Na": {"Vzz_1e21_V_per_m2": 0.41, "asymmetry": 0.0, "Vzz_axis": "along c", "isotope": "23Na", "quadrupole_coupling_size_MHz": 1.02, "highest_NQR_line_MHz": 0.512}, "Tl": {"Vzz_1e21_V_per_m2": -1.58, "asymmetry": 0.0}, "Hf": {"Vzz_1e21_V_per_m2": 5.3, "asymmetry": 0.0, "isotope": "177Hf", "quadrupole_coupling_size_MHz": 432, "highest_NQR_line_MHz": 92.5}, "F": {"Vzz_1e21_V_per_m2": 2.84, "asymmetry": 0.22}}}, "ground_state": {"method": "r²SCAN", "program": "dft", "energy_above_hull_meV_per_atom": 36, "magnetic_order": "none"}, "run_times": {"this_property": ["r²SCAN single point with electric field gradients (18 atoms, 150 k-points): 30 s on 4 vCPUs (Intel Xeon)."]}}